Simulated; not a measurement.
{"formula": "BaIr2GaGe", "space_group": "P4/nmm", "property": "electric field gradients and quadrupole couplings", "method": {"name": "r²SCAN", "program": "dft", "known_error": "These runs use's own PAW data, which differ from the ground state's."}, "notes": ["The gradients are for atoms at rest. Vzz is the tensor's principal value of largest size. A coupling is the size of eQVzz/h, for the isotope's tabulated quadrupole moment Q (Stone, IAEA, INDC(NDS)-0833, 2021). A site's number counts its element's sites in the structure's order.", "Spin–orbit coupling is left out, which can move the gradients at and beside Ir. In our tests it moved some heavy elements' by next to nothing, and Bi's in Bi₂Se₃ by over half."], "caution": "Some of these results are doubtful; see the notes after them.", "values": {"sites": {"Ba": {"Vzz_1e21_V_per_m2": -2.11, "asymmetry": 0.0, "isotope": "137Ba", "quadrupole_coupling_size_MHz": 12.0, "highest_NQR_line_MHz": 6.01}, "Ir1": {"Vzz_1e21_V_per_m2": 11.7, "asymmetry": 0.0, "Vzz_axis": "along c", "isotope": "191Ir", "quadrupole_coupling_size_MHz": 230, "highest_NQR_line_MHz": 115}, "Ir2": {"Vzz_1e21_V_per_m2": -20.3, "asymmetry": 0.0, "Vzz_axis": "along c (towards a neighbouring Ge)", "isotope": "191Ir", "quadrupole_coupling_size_MHz": 400, "highest_NQR_line_MHz": 200}, "Ga": {"Vzz_1e21_V_per_m2": 0.05, "asymmetry": 0.0, "isotope": "69Ga", "quadrupole_coupling_size_MHz": 0.201, "highest_NQR_line_MHz": 0.101}, "Ge": {"Vzz_1e21_V_per_m2": -2.26, "asymmetry": 0.0, "isotope": "73Ge", "quadrupole_coupling_size_MHz": 10.7, "highest_NQR_line_MHz": 1.78}}}, "structure": {"origin_choice": 2, "cell": {"a": 4.299, "c": 10.755}, "sites": [["Ba", "2c", 0.25, 0.25, 0.2515], ["Ir", "2a", 0.75, 0.25, 0], ["Ir", "2c", 0.25, 0.25, 0.6295], ["Ga", "2b", 0.75, 0.25, 0.5], ["Ge", "2c", 0.25, 0.25, 0.8808]], "relaxed_in": "r²SCAN", "starting_structure": "a guess, made by putting other elements into a known structure and scaling its cell"}, "ground_state": {"method": "r²SCAN", "program": "dft", "energy_above_hull_meV_per_atom": 88, "magnetic_order": "none"}, "notes_on_the_results": {"notes": ["By Löwdin's projections in the DFT code, Ir1's d orbitals hold 8.08 electrons, and dxy + dx²−y² − (dxz + dyz)/2 − dz² is −0.25, with z along the axis of Vzz; Ir2's d orbitals hold 8.22 electrons, and dxy + dx²−y² − (dxz + dyz)/2 − dz² is +0.06, with z along the axis of Vzz. These counts move charge from anions to cations, so they compare only between sites with like neighbours, and to about 0.03 electron. A positive imbalance makes Vzz more positive, but uneven p orbitals, which aren't counted, often outweigh it.", "The gradient at Ir1 and Ir2 is less sure than the known error says.", "At Ba, Ga and Ge, a coarser mesh of k-points may change the gradient by up to a quarter, or by 0.04 × 10²¹ V/m² where it is small."]}, "run_times": {"this_property": ["r²SCAN single point with electric field gradients (10 atoms, 1,960 k-points): 51 s on 4 vCPUs (Intel Xeon).", "r²SCAN single point with electric field gradients on a coarser k-mesh as a check (10 atoms, 968 k-points): 72 s on 4 vCPUs (Intel Xeon).", "r²SCAN single point (10 atoms, 432 k-points): 45 s on 4 vCPUs (Intel Xeon).", "Together these used 11 vCPU-minutes."]}}